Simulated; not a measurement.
{"formula": "MnNi4Zn", "space_group": "P-1", "property": "relaxed structure and formation energy", "method": {"name": "r²SCAN", "program": "dft", "known_error": "On magnetic metals in our tests, it missed measured formation enthalpies by 0.08 eV per atom and volumes by 2% on average. Its competing phases and elements may have used any of our builds. Put on one zero, their energies agreed within 0.13 meV per atom in nine of ten, but about one magnetic run in fifty ended in another state."}, "notes": ["A learned potential took the relaxation's first steps, and DFT finished it. No distortion of lower symmetry was looked for, except any that an order of spins or orbitals brings, so the crystal may be unstable against one.", "The hull is built from a list of measured and predicted phases of these elements, in the same method. Most of those were relaxed by a learned potential and then loosely by DFT, which in a few left the potential's cell as it was.", "In our tests the cohesive energies of 22 transition metals missed by 0.4 eV per atom on average, and a compound carries its elements' errors in proportion.", "The states at the Fermi level are averaged over about 0.1 eV.", "A label such as Ni1 counts that element's sites, in the structure's order.", "The formation energy is relative to antiferromagnetic δ-Mn (lower in r²SCAN than its usual form), ferromagnetic fcc Ni and hcp Zn.", "Our list of phases has no other structure of this formula, so none was compared.", "r²SCAN can give a metal moments that are too large, or that the real one lacks, and can choose the wrong order."], "values": {"formation_energy_eV_per_atom": -0.125, "energy_above_hull_meV_per_atom": 94, "cohesive_energy_eV_per_atom": 4.01, "band_gap_eV": 0.0, "states_at_fermi_level_per_eV_per_atom": 0.68, "unenhanced_sommerfeld_coefficient_mJ_per_K2_per_mol_of_atoms": 1.61, "density_g_per_cm3": 8.63, "volume_Å3_per_atom": 11.39, "magnetic_order": "ferromagnetic", "kind_of_order_is_decided_in_this_method": true, "net_moment_μB_per_formula_unit": 5.74, "dimensions_of_bonding": 3, "is_polar": false, "nearest_neighbours_Å": {"Ni–Ni": 2.42, "Mn–Ni": 2.44, "Zn–Zn": 2.48}, "neighbours": {"Mn": "9 Ni at 2.44 to 2.55 Å, 2 Zn at 2.60 and 2.62 Å and 1 Mn at 2.75 Å [cuboctahedron]", "Ni1": "8 Ni at 2.43 to 2.64 Å, 2 Mn at 2.44 and 2.52 Å and 2 Zn at 2.48 and 2.56 Å [cuboctahedron]", "Ni2": "9 Ni at 2.43 to 2.63 Å, 2 Mn at 2.48 and 2.53 Å and 1 Zn at 2.53 Å [cuboctahedron]", "Ni3": "6 Ni at 2.49 to 2.62 Å, 3 Mn (1 at 2.52, 1 at 2.53 and 1 at 2.54 Å) and 3 Zn (1 at 2.53, 1 at 2.56 and 1 at 2.57 Å) [cuboctahedron]", "Ni4": "8 Ni at 2.42 to 2.62 Å, 2 Mn at 2.50 and 2.55 Å and 2 Zn at 2.50 and 2.54 Å [cuboctahedron]", "Zn": "2 Zn at 2.48 and 2.55 Å, 8 Ni at 2.48 to 2.57 Å and 2 Mn at 2.60 and 2.62 Å [cuboctahedron]"}, "lowest_mixture_of_other_formulas": [{"formula": "MnNi3", "space_group": "Pm-3m", "share_of_atoms": 0.667, "formation_energy_eV_per_atom": -0.203, "structure_is_from": "the Materials Project"}, {"formula": "NiZn", "space_group": "P4/mmm", "share_of_atoms": 0.333, "formation_energy_eV_per_atom": -0.254, "structure_is_from": "the Materials Project"}], "energy_above_that_mixture_meV_per_atom": 94}, "structure": {"cell": {"a": 4.367, "b": 5.645, "c": 6.189, "alpha": 111.2, "beta": 90.97, "gamma": 104.58}, "sites": [["Mn", "2i", 0.0457, 0.3627, 0.2752], ["Ni", "2i", 0.1331, 0.1345, 0.8736], ["Ni", "2i", 0.3045, 0.6286, 0.0404], ["Ni", "2i", 0.3685, 0.3833, 0.6266], ["Ni", "2i", 0.4559, 0.1134, 0.1994], ["Zn", "2i", 0.2135, 0.8765, 0.4536]], "relaxed_in": "r²SCAN", "before_relaxation": {"source": "a calculated one from the Alexandria database", "space_group": "P-1", "cell": {"a": 4.404, "b": 5.684, "c": 6.227, "alpha": 111.05, "beta": 90.96, "gamma": 104.59}, "sites": [["Mn", "2i", 0.0459, 0.3619, 0.275], ["Ni", "2i", 0.1323, 0.1328, 0.8758], ["Ni", "2i", 0.2998, 0.6254, 0.0392], ["Ni", "2i", 0.3683, 0.3845, 0.6266], ["Ni", "2i", 0.4581, 0.1183, 0.2025], ["Zn", "2i", 0.2126, 0.8741, 0.4529]]}}, "run_times": {"relaxation_and_ground_state": ["The learned potential PET-OMat, first guess at the structure, which DFT may not use (12 atoms): 8 s on 4 vCPUs (AMD EPYC).", "r²SCAN single point (12 atoms, 72 k-points, spin-polarised): 39 s on 4 vCPUs (Intel Xeon).", "r²SCAN single point, 26 runs (spin-polarised): from 10 s (12 atoms, 378 k-points, light settings) to 2.5 min (24 atoms, 189 k-points, light settings) on 16 vCPUs, summing to 26 min.", "r²SCAN relaxation, 3 runs (spin-polarised, 5 steps): from 62 s (12 atoms, 288 k-points) to 2.4 min (12 atoms, 672 k-points) on 16 vCPUs (Intel Xeon), summing to 4.9 min.", "r²SCAN single point with band energies, 3 runs (12 atoms, 704 k-points, spin-polarised): from 69 s to 93 s (both of those: bands at 271 k-points) on 16 vCPUs (Intel Xeon), summing to 4.2 min.", "Together these used 9.3 vCPU-hours."]}}